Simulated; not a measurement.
{"formula": "Y4NiTe", "space_group": "Pnma", "property": "relaxed structure and formation energy", "method": {"name": "r²SCAN", "program": "dft", "known_error": "On magnetic metals in our tests, it missed measured formation enthalpies by 0.08 eV per atom and volumes by 2% on average. Its competing phases and elements may have used any of our builds. Put on one zero, their energies agreed within 0.13 meV per atom in nine of ten, but about one magnetic run in fifty ended in another state."}, "notes": ["A learned potential took the relaxation's first steps, and DFT finished it. No distortion of lower symmetry was looked for, except any that an order of spins or orbitals brings, so the crystal may be unstable against one.", "The values with spin–orbit coupling rest on a further run, with no atom moved and the spins started along c. All the others leave it out.", "The hull is built from a list of measured and predicted phases of these elements, in the same method. Most of those were relaxed by a learned potential and then loosely by DFT, which in a few left the potential's cell as it was.", "In our tests the cohesive energies of 22 transition metals missed by 0.4 eV per atom on average, and a compound carries its elements' errors in proportion.", "The states at the Fermi level are averaged over about 0.1 eV.", "A label such as Y1 counts that element's sites, in the structure's order.", "The formation energy is relative to hcp Y (ferromagnetic in r²SCAN, unlike the real metal; the moments lower that metal by about 40 meV per Y atom), ferromagnetic fcc Ni and trigonal Te.", "Our list of phases has no other structure of this formula, so none was compared.", "r²SCAN can give a metal moments that are too large, or that the real one lacks, and can choose the wrong order."], "values": {"formation_energy_eV_per_atom": -0.639, "energy_above_hull_meV_per_atom": 36, "cohesive_energy_eV_per_atom": 4.54, "band_gap_eV": 0.0, "states_at_fermi_level_per_eV_per_atom": 0.59, "unenhanced_sommerfeld_coefficient_mJ_per_K2_per_mol_of_atoms": 1.39, "density_g_per_cm3": 5.71, "volume_Å3_per_atom": 26.28, "magnetic_order": "ferromagnetic", "kind_of_order_is_decided_in_this_method": true, "net_moment_μB_per_formula_unit": 1.57, "formation_energy_with_spin_orbit_eV_per_atom": -0.636, "band_gap_with_spin_orbit_eV": 0.0, "states_at_fermi_level_with_spin_orbit_per_eV_per_atom": 0.59, "dimensions_of_bonding": 3, "is_polar": false, "nearest_neighbours_Å": {"Y–Ni": 2.81, "Y–Te": 3.17}, "neighbours": {"Y1": "3 Ni (2 at 2.82 and 1 at 3.03 Å), 1 Te at 3.22 Å and 7 Y at 3.24 to 3.63 Å", "Y2": "3 Ni (2 at 2.95 and 1 at 3.33 Å, the nearest two 83° apart), 2 Te at 3.37 Å and 6 Y (2 at 3.58, 2 at 3.61 and 2 at 3.63 Å)", "Y3": "2 Ni at 2.81 Å (89° apart), 8 Y at 3.24 to 3.74 Å and 2 Te at 3.30 and 3.40 Å", "Y4": "4 Te (2 at 3.17 and 2 at 3.22 Å), 6 Y (2 at 3.49, 2 at 3.61 and 2 at 3.63 Å) and 1 Ni at 3.68 Å", "Ni": "9 Y at 2.81 to 3.68 Å", "Te": "9 Y at 3.17 to 3.40 Å"}, "shortest_distances_of_other_pairs_Å": {"Ni–Ni": 3.92}, "lowest_mixture_of_other_formulas": [{"formula": "Y7Ni2Te2", "space_group": "Imm2", "share_of_atoms": 0.917, "formation_energy_eV_per_atom": -0.736, "structure_is_by_analogy": true}, {"formula": "Y", "share_of_atoms": 0.083}], "energy_above_that_mixture_meV_per_atom": 36}, "structure": {"cell": {"a": 8.361, "b": 3.92, "c": 19.244}, "sites": [["Y", "4c", -0.0006, 0.25, 0.0685], ["Y", "4c", 0.363, 0.25, 0.9499], ["Y", "4c", 0.3459, 0.25, 0.1439], ["Y", "4c", 0.4742, 0.25, 0.7178], ["Ni", "4c", 0.2619, 0.25, 0.5505], ["Te", "4c", 0.2282, 0.25, 0.3128]], "relaxed_in": "r²SCAN", "before_relaxation": {"source": "a calculated one from the Alexandria database", "space_group": "Pnma", "cell": {"a": 8.312, "b": 3.893, "c": 19.526}, "sites": [["Y", "4c", 0.0195, 0.25, 0.0685], ["Y", "4c", 0.3538, 0.25, 0.951], ["Y", "4c", 0.3629, 0.25, 0.149], ["Y", "4c", 0.4574, 0.25, 0.7175], ["Ni", "4c", 0.2315, 0.25, 0.5513], ["Te", "4c", 0.2435, 0.25, 0.3145]]}}, "notes_on_the_results": {"notes": ["Through its 1 Te, Y1 shares corners with 8 Y (Y–Te–Y 66 to 142°). Through their 2 Te, Y2 and Y3 each share edges with 2 Y, and corners with 12 Y (Y–Te–Y 65 to 144°). Through its 4 Te, Y4 shares edges with 8 Y, and corners with 16 Y (Y–Te–Y 66 to 143°). That count leaves out Ni."]}, "run_times": {"relaxation_and_ground_state": ["The learned potential PET-OMat, first guess at the structure, which DFT may not use (24 atoms): 9 s on 4 vCPUs (AMD EPYC).", "r²SCAN single point (24 atoms, 16 k-points, spin-polarised): 82 s on 4 vCPUs (Intel Xeon).", "r²SCAN single point, 44 runs: from 13 s (24 atoms, 72 k-points, light settings) to 17 min (24 atoms, 72 k-points, spin-polarised, light settings) on 16 vCPUs, summing to 1.9 h.", "r²SCAN relaxation, 3 runs (24 atoms, spin-polarised): from 92 s (64 k-points, 9 steps) to 4.0 min (64 k-points, 7 steps) on 16 vCPUs, summing to 8.8 min.", "r²SCAN single point with band energies (24 atoms, 144 k-points, bands at 96 k-points, spin-polarised): 3.0 min on 16 vCPUs (Intel Xeon).", "r²SCAN single point with density of states (24 atoms, 32 k-points, 256-point k-mesh for the density of states, spin-polarised): 61 s on 16 vCPUs (Intel Xeon).", "r²SCAN+SOC single point with density of states (24 atoms, 32 k-points, 256-point k-mesh for the density of states): 4.8 min on 16 vCPUs (Intel Xeon).", "Together these used 36 vCPU-hours."]}}